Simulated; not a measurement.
{"formula": "CrMnRuGe", "space_group": "F-43m", "property": "relaxed structure and formation energy", "method": {"name": "r²SCAN", "program": "dft", "known_error": "On magnetic metals in our tests, it missed measured formation enthalpies by 0.08 eV per atom and volumes by 2% on average. Its competing phases and elements may have used any of our builds. Put on one zero, their energies agreed within 0.13 meV per atom in nine of ten, but about one magnetic run in fifty ended in another state."}, "notes": ["A learned potential took the relaxation's first steps, and DFT finished it. No distortion of lower symmetry was looked for, except any that an order of spins or orbitals brings, so the crystal may be unstable against one.", "The hull is built from a list of measured and predicted phases of these elements, in the same method. Most of those were relaxed by a learned potential and then loosely by DFT, which in a few left the potential's cell as it was.", "In our tests the cohesive energies of 22 transition metals missed by 0.4 eV per atom on average, and a compound carries its elements' errors in proportion.", "The states at the Fermi level are averaged over about 0.1 eV.", "Our list of phases has no other structure of this formula, so none was compared.", "r²SCAN puts the magnetic metals Cr, Fe and Co too low in energy beside many of their compounds, so one that has been made can seem unstable, most of all where that element is among its competing phases. In our tests, the formation energies of CoSb, Co₂P, Zr₂Co, HfCo₂, FeGe, FeSi and Cr₃Si lay about 0.1 to 0.2 eV per atom above measured ones, but those of Pt's alloys with Cr or Fe (CrPt₃, FePt, FePt₃ and Fe₃Pt) lay about as far below.", "r²SCAN can give a metal moments that are too large, or that the real one lacks, and can choose the wrong order."], "structure": {"cell": {"a": 5.999}, "sites": [["Cr", "4a", 0, 0, 0], ["Mn", "4c", 0.25, 0.25, 0.25], ["Ru", "4b", 0.5, 0.5, 0.5], ["Ge", "4d", 0.75, 0.75, 0.75]], "relaxed_in": "r²SCAN", "before_relaxation": {"source": "a calculated one from the Open Quantum Materials Database", "space_group": "F-43m", "cell": {"a": 5.96}, "sites": [["Cr", "4a", 0, 0, 0], ["Mn", "4c", 0.25, 0.25, 0.25], ["Ru", "4b", 0.5, 0.5, 0.5], ["Ge", "4d", 0.75, 0.75, 0.75]]}}, "values": {"formation_energy_eV_per_atom": -0.26, "energy_above_hull_meV_per_atom": 0, "cohesive_energy_eV_per_atom": 4.48, "band_gap_eV": 0.0, "states_at_fermi_level_per_eV_per_atom": 0.47, "unenhanced_sommerfeld_coefficient_mJ_per_K2_per_mol_of_atoms": 1.11, "density_g_per_cm3": 8.63, "volume_Å3_per_atom": 13.49, "magnetic_order": "ferrimagnetic", "kind_of_order_is_decided_in_this_method": true, "net_moment_μB_per_formula_unit": 1.03, "dimensions_of_bonding": 3, "is_polar": false, "nearest_neighbours_Å": {"Cr–Mn": 2.6, "Mn–Ru": 2.6, "Ru–Ge": 2.6}, "neighbours": {"Cr": "4 Mn at 2.60 Å, 4 Ge at 2.60 Å and 6 Ru at 3.00 Å", "Mn": "4 Ru at 2.60 Å, 4 Cr at 2.60 Å and 6 Ge at 3.00 Å", "Ru": "4 Mn at 2.60 Å, 4 Ge at 2.60 Å and 6 Cr at 3.00 Å", "Ge": "4 Ru at 2.60 Å, 4 Cr at 2.60 Å and 6 Mn at 3.00 Å"}, "lowest_mixture_of_other_formulas": [{"formula": "Ru2MnGe", "space_group": "Fm-3m", "share_of_atoms": 0.423, "formation_energy_eV_per_atom": -0.352, "structure_is_from": "the Materials Project"}, {"formula": "Cr", "share_of_atoms": 0.25}, {"formula": "Mn5Ge3", "space_group": "P6_3/mcm", "share_of_atoms": 0.231, "formation_energy_eV_per_atom": -0.193, "structure_is_from": "the Materials Project"}, {"formula": "Ru2Ge3", "space_group": "Pbcn", "share_of_atoms": 0.096, "formation_energy_eV_per_atom": -0.326, "structure_is_from": "the Materials Project"}], "energy_above_that_mixture_meV_per_atom": -35}, "notes_on_the_results": {"notes": ["The formation energy is relative to antiferromagnetic bcc Cr, antiferromagnetic δ-Mn (lower in r²SCAN than its usual form), hcp Ru and diamond Ge."]}, "run_times": {"relaxation_and_ground_state": ["The learned potential PET-OMat, first guess at the structure, which DFT may not use (4 atoms): 8 s on 4 vCPUs (AMD EPYC).", "r²SCAN single point, 7 runs (spin-polarised): from 7 s (4 atoms, 6×6×6 k-mesh) to 31 s (8 atoms, 512 k-points, light settings) on 4 vCPUs (AMD EPYC), summing to 1.9 min.", "r²SCAN single point, 3 runs (16 atoms, 256 k-points, spin-polarised, light settings): 12 to 15 s each on 16 vCPUs (AMD EPYC), summing to 40 s.", "r²SCAN relaxation, 2 runs (4 atoms, 9×9×9 k-mesh, spin-polarised): 13 s (6 steps) and 16 s (5 steps) on 4 vCPUs (AMD EPYC).", "r²SCAN relaxation, 3 runs (spin-polarised): from 10 s (4 atoms, 16×16×16 k-mesh, 2 steps) to 14 s (4 atoms, 16×16×16 k-mesh, 5 steps) on 16 vCPUs (AMD EPYC), summing to 35 s.", "r²SCAN single point with band energies (4 atoms, 16×16×16 k-mesh, bands at 145 k-points, spin-polarised): 19 s on 4 vCPUs (AMD EPYC).", "Together these used 31 vCPU-minutes."]}}